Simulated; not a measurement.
{"formula": "NaScP2O7", "space_group": "P2_1/c", "property": "orbital make-up of the electronic states", "method": {"name": "r²SCAN, with Löwdin's projections of the states", "program": "our DFT code", "known_error": "In our tests on 61 crystals, our DFT code and VASP agreed within 0.05 eV on a centre and 1 point on a share nine times in ten, but another choice of orbitals often changes a share by 10 to 60% of itself, and typically moves a centre by 0.1 eV, or by 0.3 for an early metal's d and 0.7 for a metal's p."}, "notes": ["Our DFT code projects the states on free atoms' orbitals, made orthogonal by Löwdin's method, and our own script averages over energy, so counts and shares are approximate.", "A shell's centre is the mean energy of the middle 80% of its filled states, over all its element's atoms, and its marks are the means around their 10% and 90% points. Its count includes its share of the bonds, so a formally empty shell has one too.", "What a shell has below the lowest energy that is counted, as in the 2s bands of N, O and F, is left out, so its count can be short.", "Energies are from the valence-band top, and states are counted down to −12 eV. A shell may have gaps between its marks, so its centre is a mean and needn't be a level. Weight in a distant band can pull a mark far out, and the centre too.", "The shares of the highest filled and the lowest empty state are means over any states that are degenerate with them. Those within 0.3 eV can differ, since a flatter band nearby can outweigh that state.", "The rest of the states lies in shells that aren't named, such as most elements' outer s, or in no orbital, as between the atoms. Most metals' empty p shells aren't projected on, so their neighbours' counts and shares take in part of that weight.", "The d shell of Sc is wide enough to take in part of the neighbours' states, so its weight in the filled states can be too high.", "The remaining notes are on the crystal's structure and ground state.", "The gap in r²SCAN is typically 20 to 30% too narrow, by our tests."], "structure": {"cell": {"a": 8.863, "b": 5.292, "c": 13.38, "beta": 115.68}, "sites": [["Na", "4e", 0.0472, 0.23, 0.1912], ["Sc", "4e", 0.239, 0.2382, 0.9723], ["P", "4e", 0.1804, 0.7225, 0.1166], ["P", "4e", 0.3318, 0.7454, 0.3525], ["O", "4e", 0.0244, 0.7239, 0.6342], ["O", "4e", 0.1879, 0.0546, 0.5885], ["O", "4e", 0.2008, 0.5996, 0.5355], ["O", "4e", 0.2258, 0.5399, 0.865], ["O", "4e", 0.2459, 0.0079, 0.8456], ["O", "4e", 0.3354, 0.7178, 0.7341], ["O", "4e", 0.4885, 0.2448, 0.5633]], "relaxed_in": "r²SCAN", "starting_structure": "a measured one from the Crystallography Open Database"}, "values": {"filled_shells": {"Sc 3d": {"electrons_per_atom": 1.1, "centre_eV": -3.37, "lower_mark_eV": -6.2, "upper_mark_eV": -0.9}, "P 3p": {"electrons_per_atom": 1.1, "centre_eV": -5.04, "lower_mark_eV": -8.0, "upper_mark_eV": -2.4}, "O 2p": {"electrons_per_atom": 5.0, "centre_eV": -2.64, "lower_mark_eV": -6.1, "upper_mark_eV": -0.5}}, "shares_within_0.3_eV_of_the_valence_band_top_percent": {"O 2p": 98, "Sc 3d": 1, "the rest": 1}, "shares_within_0.3_eV_of_the_conduction_band_bottom_percent": {"Sc 3d": 88, "O 2p": 6, "P 3p": 2, "the rest": 4}, "shares_of_the_highest_filled_state_percent": {"O 2p": 98, "the rest": 1}, "shares_of_the_lowest_empty_state_percent": {"Sc 3d": 87, "O 2p": 4, "P 3p": 3, "the rest": 5}}, "ground_state": {"method": "r²SCAN", "program": "our DFT code", "energy_above_hull_meV_per_atom": 0, "magnetic_order": "none"}, "run_times": {"this_property": ["Our DFT code, r²SCAN single point with density of states (44 atoms, 45 k-points, 385-point k-mesh for the density of states): 99 s on 16 vCPUs (AMD EPYC)."]}}